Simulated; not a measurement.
{"formula": "Pd8Sn2Se", "space_group": "C2/m", "property": "orbital make-up of the electronic states", "method": {"name": "r²SCAN, with Löwdin's projections of the states", "program": "our DFT code", "known_error": "In our tests on 61 crystals, our DFT code and VASP agreed within 0.05 eV on a centre and 1 point on a share nine times in ten, but another choice of orbitals often changes a share by 10 to 60% of itself, and typically moves a centre by 0.1 eV, or by 0.3 for an early metal's d and 0.7 for a metal's p."}, "notes": ["Our DFT code projects the states on free atoms' orbitals, made orthogonal by Löwdin's method, and our own script averages over energy, so counts and shares are approximate.", "A shell's centre is the mean energy of the middle 80% of its filled states, over all its element's atoms, and its marks are the means around their 10% and 90% points. Its count includes its share of the bonds, so a formally empty shell has one too.", "Energies are from the Fermi level, and states are counted down to −12 eV, or −17 for Sn 5s, Sn 5p and Se 4p. A shell may have gaps between its marks, so its centre is a mean and needn't be a level. Weight in a distant band can pull a mark far out, and the centre too.", "Densities of states are of both spins, and are converged to about 5%, except beside narrow peaks and in dips. Those at the Fermi level are averaged over about 0.1 eV, so beside a steep edge they take in its tail.", "The rest of the states lies in shells that aren't named, such as most elements' outer s, or in no orbital, as between the atoms. Most metals' empty p shells aren't projected on, so their neighbours' counts and shares take in part of that weight.", "These states are calculated without spin–orbit coupling, which would split Se 4p and Sn 5p."], "structure": {"cell": {"a": 14.903, "b": 4.548, "c": 5.745, "beta": 111.01}, "sites": [["Pd", "4i", 0.1252, 0, 0.4091], ["Pd", "4i", 0.1494, 0, 0.9158], ["Pd", "4i", 0.3083, 0, 0.7755], ["Pd", "4i", 0.4936, 0, 0.241], ["Sn", "4i", 0.3208, 0, 0.3149], ["Se", "2a", 0, 0, 0]], "relaxed_in": "r²SCAN", "starting_structure": "a calculated one from the Alexandria database"}, "values": {"filled_shells": {"Pd 4d": {"electrons_per_atom": 9.3, "centre_eV": -2.95, "lower_mark_eV": -5.0, "upper_mark_eV": -1.3}, "Sn 5s": {"electrons_per_atom": 1.3, "centre_eV": -8.27, "lower_mark_eV": -9.6, "upper_mark_eV": -2.3}, "Sn 5p": {"electrons_per_atom": 2.6, "centre_eV": -4.05, "lower_mark_eV": -5.8, "upper_mark_eV": -0.8}, "Se 4p": {"electrons_per_atom": 4.2, "centre_eV": -5.7, "lower_mark_eV": -7.0, "upper_mark_eV": -1.1}}, "states_at_the_fermi_level_per_eV_per_atom": 0.39, "mean_states_per_eV_per_atom_in_ranges_from_the_fermi_level": {"−1.5 to 0 eV": 0.74, "−0.3 to 0 eV": 0.33, "0 to 0.3 eV": 0.39, "0 to 1.5 eV": 0.37}, "shares_at_the_fermi_level_percent": {"Pd 4d": 55, "Sn 5p": 20, "Se 4p": 9, "Sn 5s": 3, "the rest": 14}, "states_at_the_fermi_level_per_eV_per_atom_of_its_element": {"Pd 4d": 0.3, "Sn 5s": 0.061, "Sn 5p": 0.42, "Se 4p": 0.37}}, "ground_state": {"method": "r²SCAN", "program": "our DFT code", "energy_above_hull_meV_per_atom": 62, "magnetic_order": "none"}, "notes_on_the_results": {"notes": ["Within 1.5 eV of the Fermi level the density of states, per eV and atom and averaged over about 0.1 eV, is highest (1.39) at the lower end of that range. Within 1.5 eV of the Fermi level it is lowest (0.32) at −0.15 eV."]}, "run_times": {"this_property": ["Our DFT code, r²SCAN single point with density of states (11 atoms, 448 k-points, 2,700-point k-mesh for the density of states): 54 s on 16 vCPUs (AMD EPYC)."]}}